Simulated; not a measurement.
{"formula": "ZrMnFeP2", "space_group": "I-4m2", "property": "Bader charges", "method": {"name": "r²SCAN, with Bader's analysis of the density", "program": "our DFT code", "known_error": "In our tests on over 100 crystals, our DFT code's and VASP's mean charges of an element differed by 0.01 e in the median, and by about 0.3 e at most, in perchlorates, where our DFT code's match a calculation with all the electrons."}, "notes": ["A Bader charge is not an oxidation state: in a salt it's usually smaller, and in an alloy it also counts how the atoms share the space.", "Our own script averages the atoms' charges, and gives any maximum of the density on a bond between two like atoms of a non-metal or metalloid to those atoms.", "Electrons between the atoms, as in an electride, count as an atom's unless the density has a maximum there.", "The remaining notes are on the crystal's structure and ground state.", "r²SCAN puts the magnetic metals Cr, Fe and Co too low in energy beside many of their compounds, so one that has been made can seem unstable, most of all where that element is among its competing phases."], "structure": {"cell": {"a": 3.776, "c": 9.022}, "sites": [["Zr", "2a", 0, 0, 0], ["Mn", "2c", 0, 0.5, 0.25], ["Fe", "2d", 0, 0.5, 0.75], ["P", "4e", 0, 0, 0.3701]], "relaxed_in": "r²SCAN", "starting_structure": "a calculated one from the Alexandria database"}, "values": {"mean_charges_e": {"Zr": 1.72, "Mn": 0.19, "Fe": -0.04, "P": -0.94}, "mean_basin_volumes_Å3": {"Zr": 13.2, "Mn": 10.4, "Fe": 10.7, "P": 15.0}}, "ground_state": {"method": "r²SCAN", "program": "our DFT code", "energy_above_hull_meV_per_atom": 173, "magnetic_order": "none"}, "run_times": {"this_property": ["Our DFT code, r²SCAN single point with Bader charges (5 atoms, 1,600 k-points): 27 s on 4 vCPUs (AMD EPYC)."]}}